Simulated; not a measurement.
{"formula": "SiC", "crystal": "3C-SiC", "space_group": "F-43m", "property": "how much a point defect lowers the lattice thermal conductivity", "of": {"defect": "Cu on Si's site", "site": "4a (0, 0, 0)", "charge": 0, "unpaired_electrons": 3, "guest's_distance_from_that_site_in_r²SCAN_Å": 0.0, "masses_amu": {"Cu": 63.5, "Si": 28.1}, "1e20_per_cm3_as_percent_of_the_atoms": 0.1}, "series": ["Defects on Si's site in 3C-SiC, at a charge of 0, as scatterers of heat", "Cu on Si's site in 3C-SiC, at each charge, as a scatterer of heat", "Cu on Si's site in different crystals, at a charge of 0, as a scatterer of heat"], "method": {"programs": "VASP 6.6.1 for the forces, phono3py 4.13 for three-phonon scattering and the Boltzmann equation, FourPhonon 1.3 for four-phonon scattering, and our own scripts for the sum over the three lowest branches, isotope scattering (by Tamura's formula), relaxations, force constants and T-matrix", "steps": ["The defect's spin and starting structure were taken from a separate search of ours in VASP, among several structures. By that search's energies in r²SCAN, set against HSE06's band edges, this is its stable charge for Fermi levels from 0 to 1.59 eV above the valence-band top, in a gap of 2.23 eV.", "It was relaxed in r²SCAN in supercells of 64 and 216 sites, and from r²SCAN's structure in HSE06 and in PBEsol in 64, each at that method's own lattice constants, with its spin held. Since one k-point can distort a defect in the small supercell, r²SCAN relaxed it there with 4 symmetric ones, and the force that one alone then leaves was taken out of the other two methods' relaxations. Its distances and stretching constants are given for the large supercell in r²SCAN, and for the small one in the other two. ", "In each of those, force constants were calculated for the guest and its first neighbours, and for any far-moved or spin-bearing atoms and their neighbours, by moves of ±0.02 Å, with symmetry used for equivalent atoms. In r²SCAN's small supercell that was done for the nearest 17 atoms, out to about the second neighbours, and every method takes the outer ones' part from there. HSE06 and PBEsol take the change from the small supercell to the large one from r²SCAN. Further out, to about 8 Å, the change in the force constants comes from the defect's strain and the pure crystal's third-order constants.", "Each phonon's rate of scattering is the T-matrix's, which holds to all orders for one defect in an endless crystal (after Mingo and others, 2010). It's averaged over the defect's orientations, multiplied by the concentration, and added to the phonon's other rates. A rate that is given for a frequency is a weighted mean over the phonons within about 12% of it, each scaled to it as the fourth power (or within about 20% and as the square, for the pure crystal's). So near a sharp resonance it can be far from the rate at that very frequency. Mass and bonds interfere, so their separate parts don't add up to the whole. A resonance here is a frequency at which one scattering channel's phase shift rises through an odd multiple of π/2, where that channel scatters as strongly as it can. It may be sharp or very broad, and is counted only if the shift goes on by at least 0.1π before it falls back. The shifts are found with the crystal's spectrum smoothed over about 0.2% of its highest frequency, so a resonance that needs a sharper feature of that spectrum, such as a flat band's edge, isn't counted. In 200 tests on coarser grids of frequencies and wavevectors, 96% gave the same result within 3%. In the others the lowest resonance moved by up to 60%, or was found on only one grid.", "The pure crystal was relaxed in each method, at 0 K and with no thermal expansion. HSE06's was relaxed in r²SCAN with the hybrid's change in the forces and stress added, as found in a supercell of 64 atoms.", "Its harmonic force constants come from moving each atom by ±0.02 Å, in r²SCAN in a supercell of 216 atoms. HSE06's and PBEsol's are those, plus the method's own difference from r²SCAN in 64 atoms. Each supercell has one k-point, away from Γ, and a cutoff of 420 eV. The dipoles' long-range part has VASP's Born charges in PBEsol, and the electronic permittivity in r²SCAN from our DFT code. It's multiplied by 1.02 in HSE06 and 0.92 in PBEsol, as fitted to their distant force constants.", "Its third- and fourth-order constants were fitted to the forces in small, randomly shaken supercells, in r²SCAN and in PBEsol. HSE06 has no fit of its own. It takes r²SCAN's, with the third order multiplied by 1.02, the ratio of the two methods' cubic forces in one shaken supercell.", "The conductivity is the lattice's alone, with three-phonon, four-phonon and natural isotope scattering, and is a mean over directions unless one is named. Relaxation times were summed over a mesh of 29,791 wavevectors, except in the three lowest branches, which our own script summed over 6,000 distinct ones that crowd towards Γ. There the three- and four-phonon rates are interpolated, with the three-phonon ones near Γ calculated on meshes two and four times as fine. For longer waves than were calculated, both are taken to fall as the square of the frequency. What the full solution of the Boltzmann equation adds to the relaxation times' result was taken from a mesh of 9,261 wavevectors, and the tunnelling between branches was added."], "known_error": "This method missed our pass mark against measurements at 300 K. For 11 impurities that give few free carriers, r²SCAN's added thermal resistivity is typically off by a factor of 1.6, either way, where the mark was 1.5. The worst three are off by 2.5 to 3, and the conductivity itself typically by 22%. Of 21 pairs of their samples that differ clearly, 15 are in the right order. A twelfth impurity gave no result. The change in the force constants is cut off beyond the nearest atoms, in every method alike. Against r²SCAN's own forces for a frozen sound wave, on ten dopants, that put the bonds' part of the scattering off by about 10% in the middle of the acoustic band, and by a typical factor of 1.5 (2.7 at worst) at the lowest frequencies tested, either way. Against published calculations of 12 defects, r²SCAN's added resistivity is within 40% for nine. For three shallow dopants it's about two to four times smaller than theirs, which we haven't explained."}, "results": {"r²SCAN": {"mean_conductivity_at_300_K_W_per_m_K": {"pure": 477, "1e17 per cm³": 475, "1e18 per cm³": 457, "1e19 per cm³": 379, "1e20 per cm³": 215, "1e21 per cm³": 85.6}, "defects_per_cm3_that_lower_it_by": {"a tenth": 3.2e+18, "half": 7.3e+19}, "with_1e20_defects_per_cm3": {"fall_at_300_K_percent": 55, "added_thermal_resistivity_at_300_K_m_K_per_kW": 2.5, "conductivity_at_300_K_with_part_of_the_scattering_W_per_m_K": {"the change of mass alone": 269, "the change of the bonds alone": 286}, "other_conductivities_W_per_m_K": {"at 200 K": {"pure": 921, "with_defects": 323}, "at 400 K": {"pure": 317, "with_defects": 167}, "at 600 K": {"pure": 190, "with_defects": 118}, "with boundaries that limit free paths to 20 nm, at 300 K": {"pure": 37.9, "with_defects": 29.7}, "with boundaries that limit free paths to 100 nm, at 300 K": {"pure": 115, "with_defects": 64.5}, "with boundaries that limit free paths to 1000 nm, at 300 K": {"pure": 282, "with_defects": 110}}, "below_which_half_of_the_heat_is_carried_by_relaxation_times_at_300_K": {"frequency_THz": {"pure": 5.7}, "free_path_nm": {"pure": 470}}, "mean_scattering_rates_of_phonons_at_300_K_per_ns": {"2 THz": {"by_the_defects": 0.24, "by_their_mass_alone": 0.12, "by_their_bonds_alone": 0.086, "in_the_pure_crystal": 1.9}, "3 THz": {"by_the_defects": 1.9, "by_their_mass_alone": 0.72, "by_their_bonds_alone": 0.46, "in_the_pure_crystal": 9.2}, "4 THz": {"by_the_defects": 17, "by_their_mass_alone": 3.1, "by_their_bonds_alone": 1.6, "in_the_pure_crystal": 8.1}, "6 THz": {"by_the_defects": 180, "by_their_mass_alone": 47, "by_their_bonds_alone": 16, "in_the_pure_crystal": 25}, "8 THz": {"by_the_defects": 70, "by_their_mass_alone": 120, "by_their_bonds_alone": 130, "in_the_pure_crystal": 28}, "12 THz": {"by_the_defects": 98, "by_their_mass_alone": 46, "by_their_bonds_alone": 85, "in_the_pure_crystal": 100}}}, "lowest_resonance": {"frequency_THz": 5.3}, "the_guest's_neighbours": [{"to": "4 C", "distance_Å": 2.01, "stretching_constant_eV_per_Å2": 4.2}], "Si's_neighbours_in_the_pure_crystal": [{"to": "4 C", "distance_Å": 1.89, "stretching_constant_eV_per_Å2": 10.0}], "principal_stiffnesses_against_moving_that_atom_alone_eV_per_Å2": {"Cu": [10.5, 10.5, 10.5], "Si in the pure crystal": [26.3, 26.3, 26.3]}}, "HSE06": {"mean_conductivity_at_300_K_W_per_m_K": {"pure": 517, "1e17 per cm³": 514, "1e18 per cm³": 493, "1e19 per cm³": 401, "1e20 per cm³": 219, "1e21 per cm³": 84.9}, "defects_per_cm3_that_lower_it_by": {"a tenth": 2.7e+18, "half": 6.2e+19}, "with_1e20_defects_per_cm3": {"fall_at_300_K_percent": 58, "added_thermal_resistivity_at_300_K_m_K_per_kW": 2.6, "conductivity_at_300_K_with_part_of_the_scattering_W_per_m_K": {"the change of mass alone": 283, "the change of the bonds alone": 293}, "other_conductivities_W_per_m_K": {"at 200 K": {"pure": 986, "with_defects": 325}, "at 400 K": {"pure": 344, "with_defects": 171}, "at 600 K": {"pure": 207, "with_defects": 122}, "with boundaries that limit free paths to 20 nm, at 300 K": {"pure": 39.1, "with_defects": 30.3}, "with boundaries that limit free paths to 100 nm, at 300 K": {"pure": 121, "with_defects": 65.8}, "with boundaries that limit free paths to 1000 nm, at 300 K": {"pure": 305, "with_defects": 111}}, "below_which_half_of_the_heat_is_carried_by_relaxation_times_at_300_K": {"frequency_THz": {"pure": 5.8}, "free_path_nm": {"pure": 510}}, "mean_scattering_rates_of_phonons_at_300_K_per_ns": {"2 THz": {"by_the_defects": 0.26, "by_their_mass_alone": 0.12, "by_their_bonds_alone": 0.099, "in_the_pure_crystal": 1.9}, "3 THz": {"by_the_defects": 2.1, "by_their_mass_alone": 0.72, "by_their_bonds_alone": 0.54, "in_the_pure_crystal": 8.5}, "4 THz": {"by_the_defects": 19, "by_their_mass_alone": 3.1, "by_their_bonds_alone": 1.9, "in_the_pure_crystal": 7.4}, "6 THz": {"by_the_defects": 160, "by_their_mass_alone": 47, "by_their_bonds_alone": 21, "in_the_pure_crystal": 22}, "8 THz": {"by_the_defects": 72, "by_their_mass_alone": 120, "by_their_bonds_alone": 140, "in_the_pure_crystal": 28}, "12 THz": {"by_the_defects": 110, "by_their_mass_alone": 46, "by_their_bonds_alone": 96, "in_the_pure_crystal": 91}}}, "lowest_resonance": {"frequency_THz": 5.2}, "the_guest's_neighbours": [{"to": "4 C", "distance_Å": 2.01, "stretching_constant_eV_per_Å2": 4.0}], "Si's_neighbours_in_the_pure_crystal": [{"to": "4 C", "distance_Å": 1.88, "stretching_constant_eV_per_Å2": 10.5}], "principal_stiffnesses_against_moving_that_atom_alone_eV_per_Å2": {"Cu": [10.1, 10.1, 10.1], "Si in the pure crystal": [27.0, 27.0, 27.0]}}, "PBEsol": {"mean_conductivity_at_300_K_W_per_m_K": {"pure": 463, "1e17 per cm³": 460, "1e18 per cm³": 441, "1e19 per cm³": 361, "1e20 per cm³": 201, "1e21 per cm³": 79.4}, "defects_per_cm3_that_lower_it_by": {"a tenth": 2.8e+18, "half": 6.6e+19}, "with_1e20_defects_per_cm3": {"fall_at_300_K_percent": 57, "added_thermal_resistivity_at_300_K_m_K_per_kW": 2.8, "conductivity_at_300_K_with_part_of_the_scattering_W_per_m_K": {"the change of mass alone": 258, "the change of the bonds alone": 277}, "other_conductivities_W_per_m_K": {"at 200 K": {"pure": 892, "with_defects": 304}, "at 400 K": {"pure": 306, "with_defects": 155}, "at 600 K": {"pure": 182, "with_defects": 109}, "with boundaries that limit free paths to 20 nm, at 300 K": {"pure": 37.5, "with_defects": 29.2}, "with boundaries that limit free paths to 100 nm, at 300 K": {"pure": 113, "with_defects": 63.2}, "with boundaries that limit free paths to 1000 nm, at 300 K": {"pure": 279, "with_defects": 107}}, "below_which_half_of_the_heat_is_carried_by_relaxation_times_at_300_K": {"frequency_THz": {"pure": 5.5}, "free_path_nm": {"pure": 510}}, "mean_scattering_rates_of_phonons_at_300_K_per_ns": {"2 THz": {"by_the_defects": 0.29, "by_their_mass_alone": 0.14, "by_their_bonds_alone": 0.11, "in_the_pure_crystal": 2.6}, "3 THz": {"by_the_defects": 2.5, "by_their_mass_alone": 0.86, "by_their_bonds_alone": 0.59, "in_the_pure_crystal": 8.7}, "4 THz": {"by_the_defects": 26, "by_their_mass_alone": 3.9, "by_their_bonds_alone": 2.1, "in_the_pure_crystal": 7.2}, "6 THz": {"by_the_defects": 130, "by_their_mass_alone": 66, "by_their_bonds_alone": 23, "in_the_pure_crystal": 25}, "8 THz": {"by_the_defects": 79, "by_their_mass_alone": 95, "by_their_bonds_alone": 120, "in_the_pure_crystal": 32}, "12 THz": {"by_the_defects": 110, "by_their_mass_alone": 44, "by_their_bonds_alone": 90, "in_the_pure_crystal": 100}}}, "lowest_resonance": {"frequency_THz": 5.1}, "the_guest's_neighbours": [{"to": "4 C", "distance_Å": 1.99, "stretching_constant_eV_per_Å2": 4.9}], "Si's_neighbours_in_the_pure_crystal": [{"to": "4 C", "distance_Å": 1.89, "stretching_constant_eV_per_Å2": 10.1}], "principal_stiffnesses_against_moving_that_atom_alone_eV_per_Å2": {"Cu": [10.7, 10.7, 10.7], "Si in the pure crystal": [25.2, 25.2, 25.2]}}}, "agreement": "At 300 K, 1e20 of these defects per cm³ lower the mean conductivity by 55% in r²SCAN, 58% in HSE06 and 57% in PBEsol. So the methods agree closely on the added resistivity, whose largest value is 1.10 times the smallest. Beside that of the Si that it replaces, the guest's mean stiffness is 60% lower in r²SCAN, 63% lower in HSE06 and 58% lower in PBEsol. In every method the changes of mass and of the bonds scatter about equally. The lowest resonance is at 5.3 THz in r²SCAN, 5.2 THz in HSE06 and 5.1 THz in PBEsol.", "structure": {"host": {"cell_in_Å": {"r²SCAN": {"a": 4.354}, "HSE06": {"a": 4.344}, "PBEsol": {"a": 4.358}}, "sites_in_r²SCAN": [["Si", "4a", 0.0, 0.0, 0.0], ["C", "4c", 0.25, 0.25, 0.25]], "starting_structure": "a measured one from the Crystallography Open Database"}, "the_guest's_place_in_r²SCAN_as_fractions_of_the_cell": [0.0, 0.0, 0.0], "nearby_atoms_in_r²SCAN_in_Å_from_the_guest_with_x_along_a_and_y_in_the_plane_of_a_and_b": [["Cu", 0.0, 0.0, 0.0], ["C", 1.16, 1.16, 1.16], ["C", -1.16, -1.16, 1.16], ["C", -1.16, 1.16, -1.16], ["C", 1.16, -1.16, -1.16], ["Si", 2.18, 2.18, -0.01], ["Si", 0.01, 2.18, -2.18], ["Si", 2.18, 0.01, -2.18], ["Si", -2.18, -2.18, -0.01], ["Si", -2.18, -0.01, -2.18], ["Si", 2.18, -0.01, 2.18], ["Si", 0.01, -2.18, 2.18], ["Si", 2.18, -2.18, 0.01], ["Si", -0.01, -2.18, -2.18], ["Si", -2.18, 2.18, 0.01], ["Si", -2.18, 0.01, 2.18], ["Si", -0.01, 2.18, 2.18]]}, "notes": {"on all the methods": ["These values are for this defect alone, spread at random, with no clusters or precipitates. The higher concentrations may be far more than the crystal can dissolve.", "Scattering by the defect's spin, or by its hopping between equivalent distortions, is left out.", "Spin–orbit coupling is left out.", "In r²SCAN, the added resistivity at 1e20 per cm³ changes by 4.9% without the finest mesh of wavevectors, by relaxation times, and by 0.16% if the second neighbours' own force constants come from the strain alone.", "In the small supercell, one k-point leaves a force of up to 0.21 eV/Å in r²SCAN on the structure that was relaxed with several. So the defect feels its periodic images strongly there, and the other methods' differences from r²SCAN are less sure.", "The pure crystal's own force constants and scattering rates were calculated once beforehand, in 93 core-hours, which the runs below leave out."]}, "run_times": ["r²SCAN relaxation in VASP, 2 runs (64 to 216 atoms): 857 to 2,632 s each on 32 vCPUs (AMD EPYC).", "r²SCAN relaxation in VASP (64 atoms): 247 s on 16 vCPUs (AMD EPYC).", "r²SCAN force constants in VASP (64 atoms): 839 s on 16 vCPUs (AMD EPYC).", "the change in the force constants, and the supercell's stability, 4 runs: 2 s each on 4 vCPUs (AMD EPYC, Intel Xeon).", "r²SCAN force constants in VASP, 2 runs (216 atoms): 2,343 to 4,101 s each on 32 vCPUs (AMD EPYC, Intel Xeon).", "the T-matrix, and the Boltzmann equation in phono3py, 3 runs: 378 to 445 s each on 16 vCPUs (AMD EPYC).", "the scattering's phase shifts, for any resonances, 3 runs: 72 to 87 s each on 16 vCPUs (Intel Xeon).", "HSE06 relaxation in VASP (64 atoms): 400 s on 16 vCPUs (Intel Xeon).", "HSE06 single point, with the orbitals' phases, in VASP (64 atoms): 214 s on 16 vCPUs (AMD EPYC).", "HSE06 force constants in VASP (64 atoms): 1,206 s on 16 vCPUs (AMD EPYC).", "PBEsol relaxation in VASP (64 atoms): 112 s on 16 vCPUs (AMD EPYC).", "PBEsol force constants in VASP (64 atoms): 270 s on 16 vCPUs (Intel Xeon)."]}